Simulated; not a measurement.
{"formula": "CaAg2O4", "space_group": "I4_1/a", "property": "point defect", "of": {"defect": "F on O's site"}, "method": {"name": "r²SCAN supercell at one k-point, searched from several starting structures in PBEsol, corrected for its size, and set against HSE06's band edges", "program": "VASP 6.6.1, with our DFT code for the band edges and the permittivity, and pydefect 0.10.1 for the correction"}, "notes": ["Charges from +1 to −1 were calculated, in a supercell of 70 atoms whose images lie 10.1 Å apart. There, at one mean-value k-point, away from Γ, VASP relaxed twelve defect structures with PBEsol, and then, with r²SCAN, the best at each charge that the defect held. A relaxation stops, often at its first step in the second functional, once it is predicted to gain under 4 meV more in the first or 8 meV in the second, and that gain is counted. One that runs out of steps may have up to 50 meV left. The size correction (after Kumagai and Oba) uses a static permittivity of 10.5 to 13.5 by axis.", "The remaining notes are on the crystal's structure and ground state.", "In our tests on oxides and fluorides of Cu or Ag that is beyond divalent, the gap in r²SCAN was typically 45 to 65% narrower than HSE06's, which may itself be too wide."], "caution": "Some of these results are doubtful; see the notes after them.", "structure": {"origin_choice": 2, "cell": {"a": 5.939, "c": 10.056}, "sites": [["Ag", "8c", 0, 0, 0], ["Ca", "4b", 0, 0.25, 0.625], ["O", "16f", 0.1488, 0.0456, 0.8233]], "relaxed_in": "r²SCAN", "starting_structure": "a calculated one from the Materials Project"}, "values": {"host_band_gap_eV": 2.48, "stable_charges": [1, 0], "further_charges_may_be_stable": true, "transition_levels": [{"charges": "+1/0", "above_valence_band_eV": null, "below_conduction_band_eV": null}], "formation_energy_with_fermi_level_at_valence_band_top_eV": {"+1": -0.43, "0": null, "-1": 3.75}, "formation_energy_with_fermi_level_in_mid_gap_eV": 0.81, "growth_for_these_energies": {"chemical_potentials_from_elements_at_0_K_eV": {"F": -3.32, "O": -0.4}, "in_equilibrium_with": ["solid CaAgO₂ (structure by analogy)", "solid Ag₃O from the Materials Project", "solid CaF₂ from the Materials Project"]}, "unpaired_electrons": {"+1": 0, "0": 1}}, "ground_state": {"method": "r²SCAN", "program": "our DFT code", "energy_above_hull_meV_per_atom": 0, "magnetic_order": "none"}, "notes_on_the_results": {"notes": ["Aligned by the mean electrostatic potential, HSE06's valence-band top lies 0.92 eV below r²SCAN's, and its conduction-band bottom 0.26 eV above r²SCAN's, whose gap is 1.30 eV with the supercell's settings. Unless it is said below, a deep level stays put while those edges move, so its depth changes by that edge's shift.", "It isn't known whether the defect can turn negative.", "At a charge of +1, it has 2 Ag at 2.10 Å and 2 Ca at 2.53 to 2.57 Å, where O had 2 Ag at 2.00 Å and 2 Ca at 2.47 to 2.50 Å. At a charge of 0 the defect has the localised electron. 35% of its orbital is on one Ag, with 42% in all on three O nearby. The Ag's 3 bonds to O, of 1.96 to 1.99 Å, lengthen by between 0.07 and 0.11 Å, and its bond to F, of 2.09 Å, lengthens by 0.16 Å.", "By these energies the crystal can't form from O₂ at 1000 K and 1 bar (−1.10 eV for O), so the growth that needs the least of that gas is taken, whether or not it is the best.", "The following capture's numbers are only for information, and aren't settled, since the energy of one of its two charges isn't. At a charge of 0 the defect can capture a hole from the valence-band top, which frees 1.69 eV. The atoms then move, by 1.4 amu^½ Å in mass-weighted distance, and give 0.37 eV to phonons, so the emission peaks at 1.32 eV. Of that relaxation, 0.09 eV is the correction for the cell's size, mostly for the ions' polarisation beyond it. The motion and its forces are only those within the cell. By the forces that set off that motion, the phonons' mean energy is 48 meV, and so the Huang–Rhys factor is 7.7. That makes the band 0.32 eV wide at half its height in the cold, and 0.37 eV at 300 K. The two states' parabolas cross 1.2 eV up, which is the classical barrier to capture without light. Any error in HSE06's gap passes into these energies.", "At a charge of 0 the electron is loosely trapped. In our tests such ones came out up to 1.1 eV deeper than in HSE06, so that charge's energy and levels aren't settled.", "These numbers aren't settled, and are only for information. With the Fermi level at the valence-band top, the formation energy came out at 1.26 eV at a charge of 0. A localised carrier's energy is from an orbital of the distorted cell without it, and moves with its band edge from r²SCAN to HSE06. Counted from the valence-band top, the runs put the level (+1/0) at 1.69 eV.", "With the Fermi level less than 0.43 eV above the valence-band top its energy is below zero, so it would form until it had pushed the Fermi level back.", "Only the nearest neighbours are listed, so longer bonds may be left out. HSE06 often makes so wide a gap too narrow, by a few tenths of an eV or, in the widest, by over 2 eV, so levels may lie further from one edge or both than is given, and one just inside the true gap may be missed. The edges' error also passes into the formation energies of charged states, and of those with a shallow or localised carrier.", "The remaining notes are on the crystal's structure and ground state.", "Learned potentials relaxed some other structures of this formula and put them higher, and DFT didn't calculate them, so one may still be lower."], "on_the_method": {"known_error": "Twenty donors' levels were 0.15 eV from measured ones on average, but the seven deeper than 0.1 eV were 0.4 off and the worst 1.4; formation energies were 0.5 eV off for Schottky and Frenkel pairs, nearly all in halides, and a like calculation of neutral oxygen vacancies was 0.8 eV off."}}, "run_times": {"this_property": ["Our DFT code, r²SCAN single point (14 atoms, 4×4×4 k-mesh): 6 s on 4 vCPUs (Intel Xeon Platinum 8488C).", "Our DFT code, HSE06 single point with band energies (14 atoms, 5×5×5 k-mesh, bands at 2 k-points): 89 s on 16 vCPUs (Intel Xeon).", "Our DFT code, r²SCAN single point with band energies (14 atoms, 5×5×5 k-mesh, bands at 4 k-points): 15 s on 4 vCPUs (Intel Xeon).", "Our DFT code, r²SCAN DFPT Γ-point phonons, permittivity and Born charges with their ground state (14 atoms, 128 k-points, further k-points of its own for the field's response): 41 s on 16 vCPUs (AMD EPYC).", "pydefect, finite-size charge corrections, 15 runs: 2 to 4 s each on 4 vCPUs (AMD EPYC), summing to 41 s.", "Its runs, timed or not, include those on the perfect crystal, and any on an element, but not those behind its hull of competing phases."]}}